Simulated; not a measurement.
{"formula": "Au5InSi", "space_group": "P4/mmm", "property": "relaxed structure and formation energy", "method": {"name": "r²SCAN", "program": "dft", "known_error": "On alloys and other crystals with few anions or none in our tests, it missed measured formation enthalpies by 0.05 eV per atom and volumes by 1.5% on average. Its competing phases and elements may have used any of our builds. Put on one zero, their energies agreed within 0.13 meV per atom in nine of ten, but about one magnetic run in fifty ended in another state."}, "notes": ["A learned potential took the relaxation's first steps, and DFT finished it. No distortion of lower symmetry was looked for, except any that an order of spins or orbitals brings, so the crystal may be unstable against one.", "The values with spin–orbit coupling rest on a further run, with no atom moved. All the others leave it out.", "The hull is built from a list of measured and predicted phases of these elements, in the same method. Most of those were relaxed by a learned potential and then loosely by DFT, which in a few left the potential's cell as it was.", "In our tests the cohesive energies of 22 transition metals missed by 0.4 eV per atom on average, and a compound carries its elements' errors in proportion.", "The states at the Fermi level are averaged over about 0.1 eV.", "A label such as Au1 counts that element's sites, in the structure's order.", "The formation energy is relative to fcc Au, tetragonal In and diamond Si.", "Our list of phases has no other structure of this formula, so none was compared."], "values": {"formation_energy_eV_per_atom": -0.067, "energy_above_hull_meV_per_atom": 27, "cohesive_energy_eV_per_atom": 3.52, "band_gap_eV": 0.0, "states_at_fermi_level_per_eV_per_atom": 0.29, "unenhanced_sommerfeld_coefficient_mJ_per_K2_per_mol_of_atoms": 0.69, "density_g_per_cm3": 14.75, "volume_Å3_per_atom": 18.13, "magnetic_order": "none", "formation_energy_with_spin_orbit_eV_per_atom": -0.074, "band_gap_with_spin_orbit_eV": 0.0, "states_at_fermi_level_with_spin_orbit_per_eV_per_atom": 0.3, "dimensions_of_bonding": 3, "is_polar": false, "nearest_neighbours_Å": {"Au–Si": 2.58, "Au–Au": 2.87, "Au–In": 2.95}, "neighbours": {"Au1": "8 Au at 2.95 Å and 4 In at 3.02 Å", "Au2": "2 Si at 2.58 Å (112° apart), 7 Au (1 at 2.87, 2 at 2.95 and 4 at 3.02 Å) and 2 In at 2.95 Å", "In": "12 Au (8 at 2.95 and 4 at 3.02 Å) [cuboctahedron]", "Si": "8 Au at 2.58 Å [cube]"}, "lowest_mixture_of_other_formulas": [{"formula": "Au4Si", "space_group": "I-42m", "share_of_atoms": 0.714, "formation_energy_eV_per_atom": -0.019, "structure_is_from": "OQMD"}, {"formula": "AuIn", "space_group": "Cmcm", "share_of_atoms": 0.286, "formation_energy_eV_per_atom": -0.28, "structure_is_from": "our own calculations"}], "energy_above_that_mixture_meV_per_atom": 27}, "structure": {"cell": {"a": 4.277, "c": 6.937}, "sites": [["Au", "1a", 0, 0, 0], ["Au", "4i", 0, 0.5, 0.2933], ["In", "1c", 0.5, 0.5, 0], ["Si", "1b", 0, 0, 0.5]], "relaxed_in": "r²SCAN", "before_relaxation": {"source": "a calculated one from the Alexandria database", "space_group": "P4/mmm", "cell": {"a": 4.331, "c": 6.988}, "sites": [["Au", "1a", 0, 0, 0], ["Au", "4i", 0, 0.5, 0.2934], ["In", "1c", 0.5, 0.5, 0], ["Si", "1b", 0, 0, 0.5]]}}, "notes_on_the_results": {"notes": ["The relaxed crystal is itself among the listed phases, one from Alexandria.", "No lower state came from starting with parallel spins."]}, "run_times": {"relaxation_and_ground_state": ["The learned potential PET-MAD, first guess at the structure, which DFT may not use (7 atoms): 26 s on 4 vCPUs (AMD EPYC).", "r²SCAN single point, 5 runs (7 atoms): from 4 s (256 k-points, light settings) to 12 s (640 k-points) on 4 vCPUs, summing to 38 s.", "r²SCAN relaxation, 2 runs (7 atoms): 9 s (294 k-points, 7 steps) and 10 s (640 k-points, 4 steps) on 4 vCPUs (AMD EPYC).", "r²SCAN single point with band energies (7 atoms, 384 k-points, bands at 179 k-points): 24 s on 4 vCPUs (AMD EPYC 7R43).", "r²SCAN single point with density of states (7 atoms, 245 k-points, 1,960-point k-mesh for the density of states): 7 s on 4 vCPUs (AMD EPYC).", "r²SCAN+SOC single point with density of states (7 atoms, 245 k-points, 1,960-point k-mesh for the density of states): 37 s on 4 vCPUs (AMD EPYC).", "Together these used 10 vCPU-minutes."]}}